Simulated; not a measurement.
{"formula": "NiPu2O8", "space_group": "C2/m", "property": "Bader charges", "method": {"name": "r²SCAN+U (U = 2.4 eV on Ni and 1 eV on Pu), with Bader's analysis of the density", "program": "our DFT code", "known_error": "In our tests on over 100 crystals, our DFT code's and VASP's mean charges of an element differed by 0.01 e in the median, and by about 0.3 e at most, in perchlorates, where our DFT code's match a calculation with all the electrons."}, "notes": ["Sites are numbered by element in the order of the structure's list, and are given only where an element's atoms differ by 0.05 e or more.", "A Bader charge is not an oxidation state: in a salt it's usually smaller, and in an alloy it also counts how the atoms share the space.", "Our own script averages the atoms' charges, and gives any maximum of the density on a bond between two like atoms of a non-metal or metalloid to those atoms.", "The values leave out spin–orbit coupling.", "The remaining notes are on the crystal's structure and ground state.", "In our tests on oxides, the gap in r²SCAN with a U missed measured ones by 0.5 eV on average, and was about as often too wide as too narrow.", "With spin–orbit coupling a gap in r²SCAN+U is usually too narrow, so it needn't be nearer the real one than the gap without.", "r²SCAN+U can choose the wrong magnetic order, or give one to a crystal that really has none."], "caution": "The crystal's structure or ground state is in some doubt; see the notes after the results.", "values": {"mean_charges_e": {"Ni": 1.46, "Pu": 2.78, "O": -0.88}, "charges_of_unlike_sites_e": {"O1": -0.83, "O2": -0.93, "O3": -0.87}, "mean_basin_volumes_Å3": {"Ni": 8.7, "Pu": 13.7, "O": 12.6}}, "structure": {"cell": {"a": 8.962, "b": 6.442, "c": 4.828, "beta": 101.09}, "sites": [["Ni", "2a", 0, 0, 0], ["Pu", "4i", 0.3478, 0, 0.7319], ["O", "4i", 0.1427, 0, 0.7373], ["O", "4i", 0.435, 0, 0.2263], ["O", "8j", 0.1447, 0.213, 0.2431]], "relaxed_in": "r²SCAN+U (U = 2.4 eV on Ni and 1 eV on Pu)", "starting_structure": "a calculated one from the Alexandria database"}, "ground_state": {"method": "r²SCAN+U", "program": "our DFT code", "energy_above_hull_meV_per_atom": 256, "magnetic_order": "antiferromagnetic", "kind_of_order_is_decided_in_this_method": false}, "notes_on_the_results": {"notes": ["The remaining notes are on the crystal's structure and ground state.", "The ground state's moments on plutonium are the spins alone, without the orbital moments that spin–orbit coupling brings. The real moments on plutonium, and their order, may be quite different, or they may vanish.", "The magnetic order is undecided, since the lowest states are too close to rank with confidence.", "The gap depends on the order: in r²SCAN+U and on the same k-points, another state, with a net moment of 4.0 μB per formula unit, has a gap that is 0.25 eV narrower."]}, "run_times": {"this_property": ["Our DFT code, r²SCAN+U single point with Bader charges (22 atoms, 162 k-points, spin-polarised): 34 s on 16 vCPUs (AMD EPYC)."]}}